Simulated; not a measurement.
{"formula": "MgZr5", "space_group": "P4/mmm", "property": "relaxed structure and formation energy", "method": {"name": "r²SCAN", "program": "dft", "known_error": "On alloys and other crystals with few anions or none in our tests, it missed measured formation enthalpies by 0.05 eV per atom and volumes by 1.5% on average. Its competing phases and elements may have used any of our builds. Put on one zero, their energies agreed within 0.13 meV per atom in nine of ten, but about one magnetic run in fifty ended in another state."}, "notes": ["A learned potential took the relaxation's first steps, and DFT finished it. No distortion of lower symmetry was looked for, except any that an order of spins or orbitals brings, so the crystal may be unstable against one.", "The hull is built from a list of measured and predicted phases of these elements, in the same method. Most of those were relaxed by a learned potential and then loosely by DFT, which in a few left the potential's cell as it was.", "In our tests the cohesive energies of 22 transition metals missed by 0.4 eV per atom on average, and a compound carries its elements' errors in proportion.", "The states at the Fermi level are averaged over about 0.1 eV.", "A label such as Zr1 counts that element's sites, in the structure's order.", "The formation energy is relative to hcp Mg and ω-Zr (lower in r²SCAN than its usual form).", "Our list of phases has no other structure of this formula, so none was compared."], "values": {"formation_energy_eV_per_atom": 0.041, "energy_above_hull_meV_per_atom": 49, "cohesive_energy_eV_per_atom": 4.99, "band_gap_eV": 0.0, "states_at_fermi_level_per_eV_per_atom": 1.18, "unenhanced_sommerfeld_coefficient_mJ_per_K2_per_mol_of_atoms": 2.77, "density_g_per_cm3": 5.73, "volume_Å3_per_atom": 23.19, "magnetic_order": "none", "dimensions_of_bonding": 3, "is_polar": false, "nearest_neighbours_Å": {"Mg–Mg": 3.17, "Zr–Zr": 3.17}, "neighbours": {"Mg": "4 Mg at 3.17 Å and 8 Zr at 3.27 Å [cuboctahedron]", "Zr1": "12 Zr (4 at 3.17 and 8 at 3.20 Å) [cuboctahedron]", "Zr2": "12 Zr (4 at 3.17, 4 at 3.18 and 4 at 3.20 Å) [cuboctahedron]", "Zr3": "8 Zr (4 at 3.17 and 4 at 3.18 Å) and 4 Mg at 3.27 Å [cuboctahedron]"}, "lowest_mixture_of_other_formulas": [{"formula": "Zr", "share_of_atoms": 0.667}, {"formula": "MgZr", "space_group": "P4/nmm", "share_of_atoms": 0.333, "formation_energy_eV_per_atom": -0.023, "structure_is_from": "OQMD"}], "energy_above_that_mixture_meV_per_atom": 49}, "structure": {"cell": {"a": 3.169, "c": 13.856}, "sites": [["Mg", "1a", 0, 0, 0], ["Zr", "1d", 0.5, 0.5, 0.5], ["Zr", "2g", 0, 0, 0.3349], ["Zr", "2h", 0.5, 0.5, 0.1723]], "relaxed_in": "r²SCAN", "before_relaxation": {"source": "a calculated one from the Alexandria database", "space_group": "P4/mmm", "cell": {"a": 3.156, "c": 13.916}, "sites": [["Mg", "1a", 0, 0, 0], ["Zr", "1d", 0.5, 0.5, 0.5], ["Zr", "2g", 0, 0, 0.3352], ["Zr", "2h", 0.5, 0.5, 0.1719]]}}, "notes_on_the_results": {"notes": ["The relaxed crystal is itself among the listed phases, one from Alexandria.", "No lower state came from starting with parallel or opposed spins."]}, "run_times": {"relaxation_and_ground_state": ["The learned potential PET-MAD, first guess at the structure, which DFT may not use (6 atoms): 9 s on 4 vCPUs (AMD EPYC).", "r²SCAN single point, 18 runs: from 7 s (6 atoms, 256 k-points, light settings) to 22 s (12 atoms, 128 k-points, spin-polarised, light settings) on 4 vCPUs (AMD EPYC), summing to 4.3 min.", "r²SCAN relaxation (6 atoms, 288 k-points, 5 steps): 15 s on 4 vCPUs (AMD EPYC).", "r²SCAN relaxation (6 atoms, 676 k-points, 4 steps): 9 s on 16 vCPUs (AMD EPYC).", "r²SCAN single point with band energies (6 atoms, 288 k-points, bands at 169 k-points): 17 s on 4 vCPUs (AMD EPYC).", "Together these used 22 vCPU-minutes."]}}